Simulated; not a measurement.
{"material": "amorphous Ta₁O₁.₈₂N₀.₄₅ on monolayer WS₂", "family": "amorphous insulators on monolayer channels", "design": {"channel": "WS2", "host": "Ta", "guest": null, "share": 0.2, "nitrogen": 0.2}, "what": "band alignment of amorphous Ta₁O₁.₈₂N₀.₄₅ and monolayer WS₂, as the mean of 16 stacks", "method": "A stack is periodic, with one perfect trigonal prismatic sheet of 12 formula units between the two faces of a film of the insulator. The film was melted and quenched alone by the learned potential PET-MAD, with every mass set to 25 u, and four hydrogens on each face, which extra anions balance (two H₂O in an oxide). Restraints kept it within 21 Å, the anions apart, and each hydrogen on an anion near its face. That potential, with D3's dispersion, laid the sheet on the film and set the stack's height. Then r²SCAN+rVV10 relaxed its atoms for up to about eight steps at Γ, and r²SCAN at one other k-point lined up the sheet and the film's middle by the potentials at their atoms. The insulator's edges are medians over 6 cells of the glass alone, which PET-MAD quenched and r²SCAN relaxed. They are from PBE0 with 1/ε∞ of exact exchange, in one snapshot of PET-MAD's zero-point and 300 K vibrations. The sheet is cut from the 2H crystal, as r²SCAN+rVV10 relaxes that. Its edges are the free sheet's in HSE06, each moved as spin–orbit coupling moves r²SCAN's. The code is our DFT code, but for the crystal, the spin–orbit shifts and the glass's ε∞, which are VASP's. The optical permittivity is from r²SCAN in VASP.", "check_against_measurements": {"summary": "This method failed its check, against 20 barriers for holes by photoemission on MoS₂ and WS₂ of one or more layers. A change of insulator was 1.31 eV off (root mean square), where 0.5 was allowed and predicting no change gives 1.28. The values were 1.0 eV off, and the worst, one each of TiO₂ and ZnO, 2.5 eV. Three changes of channel on silica were 0.95 eV off, against 0.57. Six conduction edges by internal photoemission were from 0.4 eV too low to 1.4 eV too high. These figures are from before hydrogen was tethered to the anions in the melt. The channel's gap, which the barrier for electrons subtracts, is unchecked, as are the density, the permittivity and the bonds.", "properties": {}}, "caveats": ["The barriers rest on the dipoles of the film's faces, which the potential and the assumed amount of hydrogen set, and the standard errors leave that out. The potential feels no long-range field, and nothing keeps a film unpolarised. So a stack's barriers are for the film's middle, between faces whose own can differ by 2 eV. An insulator that is grown on a sheet may meet it quite differently, and its screening of the sheet's gap isn't included.", "A stack has a gap if r²SCAN gives it over 0.3 eV at its one k-point. The others are averaged in, and the mean is unsound if they are the majority.", "By our own rule, a cell is partly crystallised if its cations' strongest Bragg peak is over half a perfect crystal's. Glassy ones have 0.15 to 0.4 of it, and some lie between.", "The hybrid's gaps of these glasses can miss those of real films by about 2 eV either way. Silica's is 9.9 eV against a measured 8.9 (Afanas'ev and Stesmans, 2000).", "The quick quench leaves defects in some films, such as molecules of water, or silicon with under four anions."], "percent_of_stacks_with_a_gap": 100.0, "channel_gap_ev": 2.09, "values": {"electron_barrier_ev": 0.338, "hole_barrier_ev": 1.748, "insulator_gap_ev": 4.175, "density_g_cm3": 7.367, "optical_permittivity": 4.704}, "standard_errors_of_sampling": {"electron_barrier_ev": 0.085, "hole_barrier_ev": 0.081, "insulator_gap_ev": 0.057, "density_g_cm3": 0.04, "optical_permittivity": 0.062}, "standard_deviation_between_stacks_ev": 0.294, "with_the_glass_edges_from": {"r2scan": {"electron_barrier_ev": -0.149, "hole_barrier_ev": 1.227}, "hse06": {"electron_barrier_ev": 0.189, "hole_barrier_ev": 1.728}, "dielectric_dependent_pbe0_at_rest": {"electron_barrier_ev": 0.463, "hole_barrier_ev": 1.932}}, "partly_crystallised_but_counted_with_the_rest": {"stacks": "0 of 16", "cells_of_the_glass": "0 of 6"}, "estimate_for_four_sheets": {"how": "No such stack was calculated. Four free sheets' edges are placed by the potentials at their outermost sheet's atoms, in the monolayer's line-up. They are from a 6×6 k-mesh, which can widen the gap by about 0.1 eV.", "electron_barrier_ev": 0.373, "hole_barrier_ev": 2.129, "channel_gap_ev": 1.674}, "definitions": "The barrier for holes is the channel's valence edge less the insulator's, and that for electrons is the insulator's conduction edge less the channel's. By our own rule, the glass's valence edge passes over one filled level for every 20 anions, which in oxides usually puts it 0.2 to 0.7 eV under the highest, and with nitrogen can put it further. Its conduction edge passes over up to as many empty levels that are spread over fewer than ten atoms.", "run_times": ["r²SCAN and HSE06 on the channel in our DFT code, 2 runs (3 to 12 atoms): 22 to 28 s each on 16 vCPUs (AMD EPYC, Intel Xeon).", "melt, quench and vibrations of the glass with PET-MAD, 6 runs (98 atoms): 875 to 1,927 s each on 4 vCPUs (AMD EPYC, Intel Xeon).", "r²SCAN relaxation of the glass in our DFT code, 6 runs (98 atoms): 231 to 606 s each on 16 vCPUs (AMD EPYC, Intel Xeon).", "levels of the glass in our DFT code, once with HSE06 and twice with dielectric-dependent PBE0, 6 runs (98 atoms): 158 to 317 s each on 16 vCPUs (AMD EPYC).", "melt and quench of the film with PET-MAD, 16 runs (123 atoms): 1,409 to 2,409 s each on 4 vCPUs (AMD EPYC).", "relaxation of the sheet on the film with PET-MAD and D3, 16 runs (159 atoms): 415 to 736 s each on 4 vCPUs (AMD EPYC).", "r²SCAN+rVV10 relaxation of the stack in our DFT code, 16 runs (159 atoms): 61 to 128 s each on 16 vCPUs (AMD EPYC, Intel Xeon)."]}